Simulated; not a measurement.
{"formula": "KTlTaCl6", "space_group": "P-31c", "property": "relaxed structure and formation energy", "method": {"name": "r²SCAN+rVV10", "program": "our DFT code"}, "notes": ["A learned potential took the relaxation's first steps, and DFT finished it. No distortion of lower symmetry was looked for, except any that an order of spins or orbitals brings, so the crystal may be unstable against one.", "The values with spin–orbit coupling rest on a further run, with no atom moved and the spins started along c. All the others leave it out. In our tests on six compounds, our DFT code and VASP differed by 0.01 eV per atom on average in the coupling's effect on the formation energy.", "The hull is built from a list of measured and predicted phases of these elements, in the same method. Most of those were relaxed by a learned potential and then loosely by DFT, which in a few left the potential's cell as it was.", "In our tests the cohesive energies of 22 transition metals missed by 0.4 eV per atom on average, and a compound carries its elements' errors in proportion.", "Without spin–orbit coupling, which lowers free atoms of Tl, Pb, Bi and Po, the cohesive energy is too high.", "The formation energy is relative to bcc K, hcp Tl, bcc Ta and Cl₂ molecules.", "Our list of phases has no other structure of this formula, so none was compared.", "Without a U, the gap in r²SCAN+rVV10 of a compound with moments on an open d shell can be several times too narrow.", "The magnetic orders were compared without spin–orbit coupling, which is strong on Ta, and can change which is lowest.", "r²SCAN+rVV10 can choose the wrong magnetic order, or give one to a crystal that really has none."], "caution": "Some of these results are doubtful; see the notes after them.", "values": {"formation_energy_eV_per_atom": -1.648, "energy_above_hull_meV_per_atom": 73, "cohesive_energy_eV_per_atom": 3.81, "band_gap_eV": 0.37, "gap_is_direct": false, "least_direct_gap_eV": 0.45, "density_g_per_cm3": 3.89, "volume_Å3_per_atom": 30.22, "magnetic_order": "ferromagnetic", "kind_of_order_is_decided_in_this_method": false, "net_moment_μB_per_formula_unit": 1.0, "formation_energy_with_spin_orbit_eV_per_atom": -1.627, "band_gap_with_spin_orbit_eV": 0.34, "dimensions_of_bonding": 3, "is_polar": false, "nearest_neighbours_Å": {"Ta–Cl": 2.41, "K–Cl": 3.11, "Tl–Cl": 3.16}, "neighbours": {"K": "6 Cl at 3.11 Å [KCl₆ octahedron, angles 78 to 102°]", "Tl": "6 Cl at 3.16 Å", "Ta": "6 Cl at 2.41 Å [TaCl₆ octahedron]", "Cl": "1 Ta at 2.41 Å, 1 K at 3.11 Å and 1 Tl at 3.16 Å"}, "lowest_mixture_of_other_formulas": [{"formula": "TlTaCl6", "space_group": "C2/c", "share_of_atoms": 0.556, "formation_energy_eV_per_atom": -1.597, "structure_is_from": "the Materials Project"}, {"formula": "K2Ta3Cl9", "space_group": "C2/m", "share_of_atoms": 0.194, "formation_energy_eV_per_atom": -1.806, "structure_is_from": "the Materials Project"}, {"formula": "KCl", "space_group": "Fm-3m", "share_of_atoms": 0.167, "formation_energy_eV_per_atom": -2.288, "structure_is_from": "the Materials Project"}, {"formula": "TlCl", "space_group": "Pm-3m", "share_of_atoms": 0.083, "formation_energy_eV_per_atom": -1.214, "structure_is_from": "the Materials Project"}], "energy_above_that_mixture_meV_per_atom": 73}, "structure": {"cell": {"a": 7.513, "c": 11.127}, "sites": [["K", "2b", 0, 0, 0], ["Tl", "2c", "1/3", "2/3", 0.25], ["Ta", "2d", "2/3", "1/3", 0.25], ["Cl", "12i", 0.0738, 0.4021, 0.6246]], "relaxed_in": "r²SCAN+rVV10", "before_relaxation": {"source": "a calculated one from the Alexandria database", "space_group": "P-31c", "cell": {"a": 7.592, "c": 12.064}, "sites": [["K", "2b", 0, 0, 0], ["Tl", "2c", "1/3", "2/3", 0.25], ["Ta", "2d", "2/3", "1/3", 0.25], ["Cl", "12i", 0.0741, 0.4038, 0.6338]]}}, "notes_on_the_results": {"notes": ["Through its 6 Cl, Tl shares edges with 3 Ta. Through its 6 Cl, Ta shares edges with 3 Tl. That count leaves out K.", "The magnetic order is undecided, since the lowest states are too close to rank with confidence.", "The gap depends on the order: in r²SCAN+rVV10 and on the same k-points, another state, with opposed spins and no net moment, has a gap that is 0.09 eV wider.", "A distortion to a lower symmetry strains the crystal by up to 0.4% and shifts atoms by up to 0.07 Å, which is averaged out in the structure that is given. Before that averaging, Ta has 6 Cl (2 at 2.40, 2 at 2.41 and 2 at 2.43 Å).", "The band gap is indirect, from L to Γ. Both edges of the gap belong to the majority spin. The least direct gap within one spin lies at Γ.", "Spin–orbit coupling changes the gap by at most a third, and on average narrows the direct gaps by under a third of the least one, so the bands are taken not to be inverted by it."], "on_the_method": {"known_error": "On compounds with a large volume per atom in our tests, it missed measured formation enthalpies by 0.06 eV per atom and volumes by 1.7% on average. Its competing phases and elements may have used any of our builds. Put on one zero, their energies agreed within 0.13 meV per atom in nine of ten, but about one magnetic run in fifty ended in another state."}}, "run_times": {"relaxation_and_ground_state": ["The learned potential PET-MAD, first guess at the structure, which DFT may not use (18 atoms): 14 s on 4 vCPUs (AMD EPYC).", "Our DFT code, r²SCAN+rVV10 single point (18 atoms, 18 k-points, spin-polarised): 37 s on 4 vCPUs (AMD EPYC).", "Our DFT code, r²SCAN+rVV10 single point, 6 runs (18 atoms, spin-polarised, light settings): from 10 s to 27 s (both of those: 48 k-points) on 16 vCPUs (AMD EPYC), summing to 95 s.", "Our DFT code, r²SCAN+rVV10 relaxation, 2 runs (18 atoms, spin-polarised): 46 s (245 k-points, 2 steps) and 99 s (81 k-points, 6 steps) on 16 vCPUs (AMD EPYC).", "Our DFT code, r²SCAN+rVV10 single point (18 atoms, 48 k-points, light settings): 6 s on 4 vCPUs (AMD EPYC).", "Our DFT code, r²SCAN+rVV10 single point, 16 runs (spin-polarised): from 5 s (18 atoms, 45 k-points, light settings) to 27 s (36 atoms, 48 k-points, light settings) on 16 vCPUs (AMD EPYC), summing to 2.9 min.", "Our DFT code, r²SCAN+rVV10 relaxation, 3 runs (spin-polarised): from 20 s (36 atoms, 45 k-points, 2 steps) to 33 s (36 atoms, 24 k-points, 7 steps) on 16 vCPUs (AMD EPYC), summing to 77 s.", "Our DFT code, r²SCAN+rVV10 single point with band energies, 3 runs (18 atoms, spin-polarised): from 8 s (24 k-points, bands at 14 k-points) to 21 s (75 k-points, bands at 110 k-points) on 16 vCPUs (AMD EPYC), summing to 40 s.", "Our DFT code, r²SCAN+rVV10+SOC single point with band energies, 2 runs (18 atoms, 24 k-points): 18 s (bands at 14 k-points) and 23 s (with a search for the band edges over many further k-points) on 16 vCPUs (AMD EPYC).", "Together these used 2.6 vCPU-hours."]}}